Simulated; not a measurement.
{"property": "binding energies and charge levels of a defect pair", "host": "zinc-blende GaSb", "formula": "GaSb", "space_group": "F-43m", "defect": "Be on a site of Ga next to Be on a site of Ga", "symbol": "Be_Ga–Be_Ga", "method": "The defects' values and the gaps are calculated by DFT, and not measured. The main ones are the hybrid HSE06's, with r²SCAN's beside them where those were obtained. The program is the DFT code, a plane-wave PAW code, at 420 eV, with one mean-value k-point in each supercell. In every functional the cell is held at r²SCAN's lattice, and the host's sites and the distances between them are r²SCAN's. At each charge r²SCAN relaxed many starts in the small cell (sites, bonds made or broken, spins and random moves), and the best of those in the main cell. HSE06 then relaxed the best few at the charges that might be stable, with further starts where a carrier might settle on one atom. In the main cell the lowest states' energies add r²SCAN's change from that k-point to a 2×2×2 mesh. Charged cells have Kumagai and Oba's correction (Phys. Rev. B 89, 195205), by our own code, with the static permittivity. Band edges are the perfect crystal's in the same functional, a hybrid's from a coarse mesh plus r²SCAN's change to a fine one, and they aren't shifted to the measured gap. As a check of the size, r²SCAN's lowest structures were relaxed again in the large cell. There is no spin–orbit coupling, dispersion term or vibrational energy. Each run's spin is collinear and fixed. Open shells with no net spin were tried only on dangling bonds in a covalent crystal, or where some moments had turned over by themselves. Holes on separate anions were mostly tried only with parallel spins, so their net spin is undecided.", "known_error": "Against 60 measured levels of pairs, most of them in Si and none a deep one in an oxide, this method's HSE06 missed by 0.09 eV on average and by at most 0.42, so close levels or spins may be in the wrong order, and 14 of the 60 came out metastable or at or beyond a band's edge. Against 18 measured binding energies HSE06 missed by 0.21 eV on average and by at most 0.74, nearly always binding too strongly. Other functionals' values weren't checked against measurements. Levels in wide-gap oxides and nitrides are probably less sure, since they move with the share of exact exchange. The large cell moved about 95% of r²SCAN's levels and bindings by 0.09 eV or less, though it tends to move a layered host's further. Searching 61 defects again, with three times the random moves, found a lower state in HSE06 for 5 of them, by 0.2 to 0.5 eV, and at 7 of 183 stable charges.", "definitions": "The two parts are nearest neighbours of their kinds of site, and an interstitial lies beside its partner or on an atom beside it. A binding energy is the separate parts' energy less the pair's, so it's positive where they attract. At a fixed charge the parts share it in the cheapest way that their counted states allow, which may leave a hole (h⁺) or an electron (e⁻) to the crystal. At a given Fermi level each has its own stable charge, and electrons come and go at that level. A neutral defect is the lowest of its neutral state and its charged ones with their carriers given to the crystal, at the band's edge or self-trapped. Each charge has the lowest sites, shape and spin that were found for it, so a level may join states on unlike sites. Levels are thermodynamic. Stable charges, structures and unlabelled values are HSE06's. A level at or just beyond an edge is of a localised state, and may lie inside the real gap, above all where HSE06's is too narrow. Another functional's values are for the same charges, from its own valence band, and may lie outside its own gap. They're left out where no such state was obtained in it, or its lowest isn't counted. A state isn't counted if a carrier has over 30% of its weight spread on the far half of the atoms, so shallow, hydrogen-like levels are missing, and such a donor or acceptor shows as charged across the gap. Nor is one in which the host breaks down at an extreme charge, by joining its anions with more holes than the parts bring or by further atoms leaving their sites, though most that have a milder charge's shape do count, as do most pairs with v_O at +2. Such states weren't searched in full. A state's energy is its cell's less the perfect cell's, with its electrons exchanged at the valence band's top and no reservoir for its atoms. Its nearest atoms are in Å from its middle. An atom's moment is the spin in its share of the cell, which can be a neighbour's dangling bond's. A small v is a vacancy.", "notes_with_values_in_HSE06_unless_they_name_another_method": [], "band_gap_eV": {"HSE06": 0.76, "r2SCAN": 0.41}, "binding_energies": {"at_fixed_charge": [{"reaction": "Be_Ga(-1) + Be_Ga(-1) → Be_Ga–Be_Ga(-2)", "binding_eV": {"HSE06": -0.26, "r2SCAN": -0.24, "r2SCAN_in_the_large_cell": -0.24}}], "by_fermi_level_in_HSE06": [{"fermi_level": "the valence band's top", "reaction": "Be_Ga(-1) + Be_Ga(-1) → Be_Ga–Be_Ga(-2)", "binding_eV": {"HSE06": -0.26}}, {"fermi_level": "mid-gap", "reaction": "Be_Ga(-1) + Be_Ga(-1) → Be_Ga–Be_Ga(-2)", "binding_eV": {"HSE06": -0.26}}, {"fermi_level": "the conduction band's bottom", "reaction": "Be_Ga(-1) + Be_Ga(-1) → Be_Ga–Be_Ga(-2)", "binding_eV": {"HSE06": -0.26}}], "between_neutral_defects_in_HSE06": {"binding_eV": {"HSE06": -0.26}, "with_their_carriers_in_the_crystal": ["Be_Ga–Be_Ga(-2)", "Be_Ga(-1)"]}, "further_apart_in_r2SCAN": {"charge": -2, "about": "Some pairings beyond nearest neighbours, on the nearest pair's kinds of site, each relaxed once at its spin, with no search. A negative energy means that it's bound more strongly.", "pairings": [{"sites_apart_Å": 6.13, "energy_above_the_nearest_pair_eV": {"r2SCAN": -0.09}}]}}, "stable_charges_in_HSE06": [-2], "charge_transition_levels": [], "parts_alone": {"Be_Ga": {"stable_charges_in_HSE06": [-1], "charge_transition_levels": []}}, "states": [{"method": "HSE06, with r²SCAN's change to the finer mesh in its energy", "charge": -2, "stable_for_fermi_levels_eV": [0.0, 0.76], "net_spin_μB": 0, "structure": "One Be lies on a 4-fold site of Ga, with 4 Sb at 2.47 to 2.49 Å. One Be lies on a 4-fold site of Ga, with 4 Sb at 2.47 to 2.49 Å. Those two atoms are 4.23 Å apart.", "energy_eV": {"HSE06": 7383.137}, "of_which_Kumagai_Oba_correction_eV": 0.362, "nearest_atoms": ["Be -1.50 -1.50 0.00", "Be 1.50 1.50 0.00", "Sb -0.01 0.01 1.28", "Sb -0.11 -2.94 -1.46", "Sb 2.94 0.11 -1.46", "Sb 2.94 2.96 1.40", "Sb -2.96 -2.94 1.40", "Sb -2.95 -0.10 -1.45", "Sb 0.10 2.95 -1.45"]}], "search": {"charges_tried": [-4, -3, -2, -1, 0], "r2SCAN_relaxations_in_the_small_cell": 210, "r2SCAN_relaxations_in_the_main_cell": 5, "HSE06_relaxations": 1}, "host_crystal": {"lattice": "relaxed in r²SCAN", "primitive_cell_Å": ["3.0663 -3.0663 0.0000", "-3.0662 0.0000 -3.0659", "3.0663 3.0663 0.0000"], "atoms_Å": ["Ga 3.0663 3.0663 0.0000", "Sb 1.5332 -1.5332 -1.5330"], "static_permittivity_in_r2SCAN_xx_yy_zz": [16.8, 16.8, 16.8], "supercells": {"small": {"atoms": 64, "nearest_image_Å": 12.3}, "main": {"atoms": 216, "nearest_image_Å": 18.4, "matrix": [[3, 6, 3], [3, 0, 3], [3, 0, -3]], "k_point": [0.23, -0.23, -0.25]}, "large": {"atoms": 384, "nearest_image_Å": 24.5}}}, "run_times": ["search of many r²SCAN relaxations, four at a time, in the small cell, 7 runs (64 atoms): 730 to 3,190 s each on 16 vCPUs (AMD EPYC).", "r²SCAN relaxation, in the main cell, 7 runs: 6 to 11 s each on one H100.", "HSE06 band edges, in the primitive cell (2 atoms): 10 s on 32 vCPUs (AMD EPYC).", "r²SCAN band edges, in the primitive cell, 2 runs (2 atoms): 6 to 26 s each on 32 vCPUs (AMD EPYC).", "HSE06 relaxation, in the main cell, 2 runs: 19 to 21 s each on one H100.", "r²SCAN single point, in the main cell on 2×2×2 k-points, 4 runs: 13 to 14 s each on one H100.", "r²SCAN single point, in the main cell: 5 s on one H100.", "r²SCAN relaxation, in the large cell, 2 runs: 14 to 17 s each on one H100."]}